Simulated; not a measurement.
{"material": "amorphous SiO₂/largely crystalline HfO₂ with an oxide layer of 75% Tm and 25% C", "family": "dipole layers between amorphous silica and largely crystalline hafnia", "design": {"dopant": "Tm", "codopant": "C", "share": 25}, "added_cations_1e14_per_cm2": {"C": 1.81, "Tm": 5.44}, "method": "Learned potentials made this structure. NEP89 quenched the two films, and PET-MAD relaxed them, and then, with every mass set to 25 u, melted the middle of the stack at 5000 K, held it at 3200 K for 4.5 ps, cooled it to 1400 K in 9 ps and then to 100 K, and relaxed it. r²SCAN in our DFT code at 500 eV (PAW, Γ point, dipole correction) then relaxed it for up to 12 steps, towards 0.12 eV/Å. Atoms tagged 0 stayed where the potentials put them, and those tagged 2 moved as one body. The undoped stacks' and crystalline oxides' values were calculated beforehand in our DFT code, with the same PAW files. A threshold shift is the vacuum step of a blank, which is the same stack with a layer of HfO₂, less this stack's. The learned potential is poor for open 4f shells, so it melted Lu in place of Tm, and only the DFT relaxation tells the two apart. There Tm is trivalent, with its 4f electrons held in the core, so their levels are left out of the gap. In trials with C alone, no chain of bonds joined the silica to the hafnia in 12 of 16 cells. The shift of such a cell is that of two separate faces with the oxide between them, and not of a bonded gate stack. About half of the carbon was free CO₂.", "check_against_measurements": "This method missed its check: for six elements, differences between mean shifts were 0.32 V off, where 0.25 was allowed and predicting no change gives 0.44. That supports a large change's direction, and not its size. The other quantities are unchecked. No measured shift was compared for C. No measured shift was compared for Tm.", "limits": "There is no silicon channel, gate metal or fixed charge, and the layer was put at the interface by hand. The potentials have no explicit long-range electrostatics. PET-MAD's energies favour large dipoles more than r²SCAN's do, so it probably exaggerates differences between layers. The slab's free faces can set its gap. The melt's height is fixed by an assumed volume for each oxide, which the added thickness mostly repeats.", "note": "This is one small glass. Its step scatters from glass to glass by 0.6 to 1.2 V, depending on the layer, so only the mean of many is a prediction. A state's shares are as our DFT code divides it among the atoms, and another division would give other shares.", "caution": "Some of these results are doubtful; see the notes after them.", "zero_of_the_shifts": "The blank only adds HfO₂ to HfO₂, which should shift nothing, yet its vacuum step lies 0.26 ± 0.05 V from that of the stack with no layer, for an unknown cause. So the zero of these shifts is unsure by about that much, and those from the blank were mostly more negative than the measured ones.", "threshold_shift_of_all_cells_V": {"mean": -0.318, "standard_error": 0.092, "cells": 124, "mean_from_the_stack_with_no_layer": -0.047}, "r2SCAN": {"vacuum_step_hafnia_less_silica_eV": -2.763, "slab_gap_eV": 3.637, "highest_filled_state_shares": {"O": 0.96, "Si": 0.03, "Hf": 0.0, "C": 0.0, "Tm": 0.01}, "lowest_empty_state_shares": {"O": 0.39, "Si": 0.0, "Hf": 0.61, "C": 0.0, "Tm": 0.0}, "threshold_shift_V": 1.192, "largest_force_left_eV_per_angstrom": 0.383, "dopants": {"C": {"effective_coordination_number": 2.96, "oxygen_bond_angstrom": 1.282, "share_of_its_oxygens_on_Si": 0.0, "share_of_its_oxygens_on_Hf": 0.33}, "Tm": {"effective_coordination_number": 5.38, "oxygen_bond_angstrom": 2.236, "share_of_its_oxygens_on_Si": 0.33, "share_of_its_oxygens_on_Hf": 0.59}}, "Si_O_Si_bridges": 43, "oxygens_on_one_Si": 10, "O_O_bonds": 0}, "structure_from_the_learned_potentials": {"cell_angstrom": [10.5, 10.5, 29.0], "elements": "O Si Si O O Si Si O O Si O O O O O O Si Si O O O O O Si O O O O O Si O O Si Si Si O O O O O Si O Si O O Si O Si O O O O O O Si Si Si O Si O Si O O O O O Si Si Si O O O O O O O Hf O O Hf Hf O Hf O Hf O O Hf O O O Hf O O Hf O Hf O O Hf O O O O Hf O O O Hf Hf O O O Hf O Hf O Hf O O O Hf O Hf O Hf O O O Hf O O Hf O O Hf O Hf O O O Hf O O O O O O O O O C O O Tm Tm Tm O Tm O O Tm O C Tm", "tags": "011101101001001000001100111100000101100011010011010001100011010011011000122121121211212112122221111211222212211222212111211221121211122122112122111111111111111111111", "positions_angstrom": [[3.617, 1.126, 7.182], [1.893, 0.102, 14.919], [7.561, 0.443, 11.532], [7.802, 0.517, 9.944], [2.63, 7.328, 5.356], [7.326, 6.371, 11.321], [3.213, 1.612, 11.322], [6.095, 4.151, 5.592], [7.269, 6.514, 12.93], [1.507, 3.139, 5.978], [9.418, 0.23, 5.809], [1.881, 8.31, 9.72], [2.141, 4.634, 5.739], [0.182, 6.115, 5.801], [6.212, 3.077, 9.981], [10.441, 2.784, 5.646], [6.279, 2.517, 5.783], [1.749, 6.162, 6.132], [7.219, 9.412, 6.661], [8.988, 1.961, 7.732], [3.593, 0.11, 11.851], [6.313, 10.017, 11.894], [2.459, 2.173, 5.082], [8.832, 9.543, 6.762], [6.212, 4.176, 12.606], [4.498, 8.537, 10.722], [8.242, 7.582, 10.596], [9.767, 4.05, 13.202], [9.32, 8.074, 6.366], [2.61, 7.685, 8.451], [4.846, 8.746, 6.122], [6.202, 2.205, 7.382], [6.778, 5.261, 6.583], [10.15, 9.581, 12.976], [9.443, 6.507, 6.737], [10.135, 1.491, 10.13], [7.24, 1.942, 12.07], [1.699, 2.822, 7.573], [9.465, 6.393, 8.369], [7.808, 2.2, 5.331], [1.173, 7.827, 11.07], [5.892, 6.346, 10.569], [3.26, 8.761, 5.899], [0.209, 6.564, 10.705], [5.09, 1.649, 5.066], [9.194, 1.832, 6.107], [2.976, 1.627, 9.696], [4.768, 9.498, 11.987], [9.324, 9.931, 8.26], [8.398, 5.239, 10.7], [3.969, 6.852, 8.765], [2.619, 8.9, 7.376], [6.53, 4.688, 8.083], [0.7, 0.192, 13.667], [6.032, 2.954, 11.589], [3.077, 2.262, 8.209], [6.088, 8.315, 7.028], [6.265, 6.781, 6.538], [9.278, 6.447, 9.965], [3.046, 1.178, 15.145], [3.602, 1.123, 5.551], [4.525, 2.44, 11.765], [8.343, 5.433, 6.238], [1.749, 6.509, 7.739], [9.788, 8.406, 14.005], [4.272, 5.835, 19.317], [5.746, 3.326, 8.46], [9.132, 0.898, 9.022], [5.13, 7.483, 9.713], [5.972, 8.356, 8.661], [3.092, 10.142, 5.048], [4.138, 3.494, 8.309], [3.439, 8.745, 17.757], [0.12, 7.877, 21.928], [0.168, 9.628, 23.883], [9.944, 4.129, 17.9], [1.534, 9.627, 22.408], [8.938, 0.11, 12.456], [1.553, 6.519, 14.882], [6.783, 2.62, 22.426], [7.402, 7.861, 19.623], [5.372, 0.875, 21.938], [5.779, 4.462, 19.676], [2.189, 3.288, 17.04], [9.375, 4.371, 23.518], [1.204, 6.008, 20.151], [8.227, 9.624, 23.948], [10.126, 4.304, 19.911], [2.282, 9.035, 14.812], [7.894, 4.37, 22.14], [3.826, 5.492, 13.6], [6.783, 6.121, 22.426], [2.97, 9.625, 23.942], [8.229, 6.124, 23.948], [1.534, 2.626, 22.405], [9.288, 6.954, 16.224], [8.511, 5.355, 17.135], [1.369, 3.346, 19.912], [0.429, 0.979, 18.643], [6.786, 9.622, 22.422], [6.442, 9.606, 20.281], [1.383, 9.526, 20.246], [5.413, 2.62, 23.899], [5.368, 4.37, 21.94], [1.533, 6.127, 22.408], [2.649, 7.877, 22.124], [6.966, 4.663, 18.147], [7.898, 7.872, 22.135], [9.373, 7.873, 23.518], [2.673, 4.541, 18.858], [6.796, 6.131, 20.395], [5.369, 7.866, 21.939], [8.228, 2.62, 23.952], [9.375, 0.874, 23.517], [5.414, 6.119, 23.899], [0.181, 7.771, 19.742], [0.118, 4.376, 21.926], [3.204, 7.402, 13.854], [7.482, 5.236, 15.353], [7.806, 0.782, 18.819], [0.17, 2.626, 23.884], [9.619, 0.708, 20.036], [4.29, 3.362, 18.73], [4.116, 4.374, 23.52], [5.412, 9.623, 23.889], [2.074, 10.046, 18.397], [9.132, 6.48, 19.142], [2.652, 0.874, 22.122], [6.374, 2.576, 20.319], [4.116, 7.873, 23.52], [9.193, 2.624, 20.249], [3.796, 0.682, 18.784], [5.603, 0.839, 19.686], [2.647, 4.379, 22.124], [0.169, 6.124, 23.884], [4.414, 7.099, 17.615], [0.122, 0.88, 21.926], [4.118, 0.873, 23.519], [9.098, 9.141, 19.867], [6.345, 7.673, 18.032], [7.9, 0.873, 22.132], [5.676, 5.071, 14.298], [2.971, 2.626, 23.935], [2.971, 6.127, 23.939], [1.063, 0.113, 16.373], [4.648, 8.663, 13.339], [6.197, 1.493, 17.583], [4.736, 3.773, 15.509], [10.071, 4.522, 15.345], [0.271, 9.071, 11.589], [10.374, 2.454, 14.624], [7.503, 1.434, 17.728], [1.922, 2.211, 12.042], [2.615, 5.897, 17.41], [0.58, 8.068, 15.913], [10.431, 2.021, 12.124], [2.773, 4.908, 15.535], [8.35, 1.896, 16.946], [0.212, 2.294, 16.919], [2.204, 7.408, 12.191], [4.538, 6.603, 15.68], [4.122, 2.186, 16.766], [0.821, 8.387, 18.002], [10.056, 3.671, 14.39], [9.01, 6.278, 14.155]]}, "structure_after_r2SCAN": {"cell_angstrom": [10.5, 10.5, 29.0], "elements": "O Si Si O O Si Si O O Si O O O O O O Si Si O O O O O Si O O O O O Si O O Si Si Si O O O O O Si O Si O O Si O Si O O O O O O Si Si Si O Si O Si O O O O O Si Si Si O O O O O O O Hf O O Hf Hf O Hf O Hf O O Hf O O O Hf O O Hf O Hf O O Hf O O O O Hf O O O Hf Hf O O O Hf O Hf O Hf O O O Hf O Hf O Hf O O O Hf O O Hf O O Hf O Hf O O O Hf O O O O O O O O O C O O Tm Tm Tm O Tm O O Tm O C Tm", "tags": "011101101001001000001100111100000101100011010011010001100011010011011000122121121211212112122221111211222212211222212111211221121211122122112122111111111111111111111", "positions_angstrom": [[3.617, 1.126, 7.182], [1.635, 0.051, 14.796], [7.444, 0.44, 11.463], [7.721, 0.562, 9.884], [2.63, 7.328, 5.356], [7.309, 6.436, 11.267], [3.133, 1.62, 11.317], [6.095, 4.151, 5.592], [7.298, 6.582, 12.853], [1.507, 3.139, 5.978], [9.418, 0.23, 5.809], [1.757, 8.322, 9.64], [2.141, 4.634, 5.739], [0.182, 6.115, 5.801], [6.16, 3.101, 10.002], [10.441, 2.784, 5.646], [6.279, 2.517, 5.783], [1.749, 6.162, 6.132], [7.219, 9.412, 6.661], [8.988, 1.961, 7.732], [3.446, 0.108, 11.855], [6.162, 10.065, 11.823], [2.459, 2.173, 5.082], [8.832, 9.543, 6.762], [6.087, 4.142, 12.663], [4.402, 8.593, 10.646], [8.237, 7.608, 10.514], [9.644, 3.999, 13.009], [9.32, 8.074, 6.366], [2.61, 7.685, 8.451], [4.846, 8.746, 6.122], [6.202, 2.205, 7.382], [6.778, 5.261, 6.583], [9.971, 9.497, 12.925], [9.443, 6.507, 6.737], [10.128, 1.405, 10.07], [7.178, 1.934, 12.053], [1.699, 2.822, 7.573], [9.465, 6.393, 8.369], [7.808, 2.2, 5.331], [1.1, 7.794, 10.991], [5.846, 6.405, 10.591], [3.26, 8.761, 5.899], [0.167, 6.492, 10.713], [5.09, 1.649, 5.066], [9.194, 1.832, 6.107], [2.958, 1.628, 9.694], [4.637, 9.515, 11.937], [9.324, 9.931, 8.26], [8.321, 5.25, 10.654], [3.969, 6.852, 8.765], [2.619, 8.9, 7.376], [6.53, 4.688, 8.083], [0.518, 0.152, 13.542], [5.96, 2.941, 11.596], [3.077, 2.262, 8.209], [6.088, 8.315, 7.028], [6.265, 6.781, 6.538], [9.249, 6.425, 9.942], [2.777, 1.146, 14.899], [3.602, 1.123, 5.551], [4.462, 2.409, 11.79], [8.343, 5.433, 6.238], [1.749, 6.509, 7.739], [9.658, 8.386, 14.034], [3.504, 5.823, 19.035], [5.746, 3.326, 8.46], [9.081, 0.88, 8.984], [5.099, 7.519, 9.703], [5.972, 8.356, 8.661], [3.092, 10.142, 5.048], [4.138, 3.494, 8.309], [2.585, 8.712, 17.502], [-0.706, 7.932, 21.787], [-0.657, 9.683, 23.742], [9.241, 4.188, 17.719], [0.709, 9.682, 22.267], [8.784, 0.007, 12.365], [1.184, 6.463, 14.43], [5.958, 2.675, 22.286], [6.62, 7.933, 19.507], [4.546, 0.93, 21.797], [5.061, 4.509, 19.486], [1.62, 3.244, 16.811], [8.55, 4.426, 23.378], [0.34, 6.089, 20.024], [7.402, 9.679, 23.808], [9.473, 4.31, 19.733], [2.056, 8.987, 14.746], [7.069, 4.425, 21.999], [3.601, 5.47, 13.462], [5.958, 6.176, 22.285], [2.144, 9.68, 23.802], [7.404, 6.179, 23.807], [0.709, 2.681, 22.265], [9.152, 6.787, 16.132], [7.891, 5.548, 17.112], [0.718, 3.421, 19.695], [-0.286, 1.034, 18.384], [5.961, 9.677, 22.281], [5.648, 9.664, 20.148], [0.506, 9.701, 20.129], [4.588, 2.675, 23.758], [4.542, 4.425, 21.799], [0.708, 6.182, 22.267], [1.824, 7.932, 21.983], [6.281, 4.715, 18.011], [7.072, 7.927, 21.994], [8.548, 7.928, 23.377], [1.985, 4.491, 18.482], [5.976, 6.204, 20.254], [4.544, 7.921, 21.799], [7.402, 2.675, 23.811], [8.55, 0.928, 23.376], [4.588, 6.174, 23.758], [-0.613, 7.871, 19.611], [-0.708, 4.43, 21.786], [3.056, 7.422, 13.737], [7.184, 5.257, 15.258], [7.139, 0.822, 18.712], [-0.655, 2.681, 23.743], [8.981, 0.708, 19.838], [3.615, 3.349, 18.543], [3.291, 4.429, 23.38], [4.587, 9.678, 23.748], [1.356, 10.141, 18.24], [8.31, 6.651, 18.963], [1.826, 0.929, 21.981], [5.643, 2.644, 20.182], [3.291, 7.928, 23.38], [8.566, 2.636, 20.099], [3.141, 0.658, 18.609], [4.912, 0.902, 19.533], [1.822, 4.434, 21.984], [-0.656, 6.179, 23.744], [3.708, 7.142, 17.437], [-0.703, 0.935, 21.786], [3.292, 0.928, 23.378], [8.304, 9.212, 19.767], [5.611, 7.754, 17.887], [7.075, 0.928, 21.991], [5.345, 4.966, 14.284], [2.145, 2.68, 23.794], [2.145, 6.182, 23.799], [0.79, 0.211, 16.238], [4.538, 8.651, 13.285], [5.57, 1.473, 17.411], [4.263, 3.761, 15.427], [10.101, 4.3, 15.171], [0.156, 8.966, 11.582], [9.822, 2.252, 14.38], [6.873, 1.413, 17.576], [1.832, 2.236, 12.016], [1.864, 5.938, 17.042], [0.506, 7.834, 15.912], [10.334, 1.924, 12.028], [2.211, 4.812, 15.161], [7.728, 1.828, 16.785], [-0.433, 2.353, 16.658], [2.249, 7.424, 12.002], [4.068, 6.621, 15.577], [3.586, 2.134, 16.591], [0.051, 8.54, 17.924], [9.84, 3.521, 14.171], [8.972, 6.204, 14.074]]}, "notes_on_the_results": {"known_limit": "Where our DFT code holds a lanthanide's 4f shell in the core, it uses pslibrary's PAW files with an added f projector. That projector was set by agreement with VASP, so a repeat in VASP isn't wholly independent. "}, "run_times": ["melt and quench of 2 cells with the learned potential PET-MAD, 64 runs (165 atoms): 2,733 to 6,020 s each on 4 vCPUs (AMD EPYC).", "r²SCAN relaxation in our DFT code, 126 runs (165 atoms): 150 to 1,183 s each on 16 vCPUs (AMD EPYC, Intel Xeon).", "HSE06 single point in our DFT code, 4 runs (165 atoms): 540 to 1,807 s each on 16 vCPUs (AMD EPYC, Intel Xeon)."]}